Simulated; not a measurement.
{"series": "Ions by the loss of OMe from Sn(OMe)X2, in the gas", "what_changes": "the ligand X", "about": "These values are gathered from the members' own records, and the series may have further members that aren't given here. A pair of members is compared in the methods that have both. The methods disagree on it if two put it in opposite orders, each by more than any stated margin, and it's otherwise too close to tell if one is within that margin. Signs are counted likewise. A percentage is null where the mean size is within the margin. Agreement between methods doesn't show that they're right.", "quantities": [{"quantity": "the threshold at 0 K of dissociative attachment, with the electron on what is lost, in eV", "methods_and_checks": ["A threshold is the least energy that an electron has to bring for the parts at rest, with no barrier or resonance calculated, and a negative one means that the step gives out energy. Single points in PySCF, in a triple-zeta basis with diffuse functions (quadruple zeta for CCSD(T)), on ωB97X-D3(BJ) structures, with a shared spin–orbit shift and, unless the value is vertical, zero-point energy. A member may never have been made. Each ion has the lowest form that any start reached. Other isomers weren't searched for, and may lie lower. Thresholds of attachment aren't checked against measurements."], "members": [{"member": "e⁻ + SnH2(OMe) → SnH2 + OCH3⁻ (X = H)", "ωB97M-V": 0.66, "PBE0-D3(BJ)": 0.72, "r²SCAN-D4": 0.81, "B2GP-PLYP-D3(BJ)": 0.69, "CCSD(T)": 0.66}, {"member": "e⁻ + SnMe2(OMe) → SnMe2 + OCH3⁻ (X = Me)", "ωB97M-V": 0.74, "PBE0-D3(BJ)": 0.79, "r²SCAN-D4": 0.87, "B2GP-PLYP-D3(BJ)": 0.74, "CCSD(T)": 0.75}, {"member": "e⁻ + SnCl2(OMe) → SnCl2 + OCH3⁻ (X = Cl)", "ωB97M-V": -0.2, "PBE0-D3(BJ)": -0.15, "r²SCAN-D4": -0.07, "B2GP-PLYP-D3(BJ)": -0.22, "CCSD(T)": -0.19}], "agreement": {"margin": 0.05, "all methods": {"on_each_member's_sign": {"agree": 3, "disagree": 0}, "on_each_pair's_order": {"agree": 2, "disagree": 0, "too_close_to_tell": 1}}, "PBE0-D3(BJ) against ωB97M-V": {"on_each_member's_sign": {"agree": 3, "disagree": 0}, "on_each_pair's_order": {"agree": 3, "disagree": 0}, "mean_difference": 0.0533, "mean_absolute_difference_as_percent_of_the_mean_size": 10.0, "mean_absolute_difference_in_changes_between_members_as_percent_of_their_mean_size": 1.1}, "r²SCAN-D4 against ωB97M-V": {"on_each_member's_sign": {"agree": 3, "disagree": 0}, "on_each_pair's_order": {"agree": 3, "disagree": 0}, "mean_difference": 0.137, "mean_absolute_difference_as_percent_of_the_mean_size": 25.6, "mean_absolute_difference_in_changes_between_members_as_percent_of_their_mean_size": 2.1}, "B2GP-PLYP-D3(BJ) against ωB97M-V": {"on_each_member's_sign": {"agree": 3, "disagree": 0}, "on_each_pair's_order": {"agree": 2, "disagree": 0, "too_close_to_tell": 1}, "mean_difference": 0.00333, "mean_absolute_difference_as_percent_of_the_mean_size": 3.1, "mean_absolute_difference_in_changes_between_members_as_percent_of_their_mean_size": 5.3}, "CCSD(T) against ωB97M-V": {"on_each_member's_sign": {"agree": 3, "disagree": 0}, "on_each_pair's_order": {"agree": 3, "disagree": 0}, "mean_difference": 0.00667, "mean_absolute_difference_as_percent_of_the_mean_size": 1.3, "mean_absolute_difference_in_changes_between_members_as_percent_of_their_mean_size": 1.1}}}, {"quantity": "the threshold at 0 K of dissociative ionisation, in eV", "methods_and_checks": ["A threshold is the least energy that an electron has to bring for the parts at rest, with no barrier or resonance calculated, and a negative one means that the step gives out energy. Single points in PySCF, in a triple-zeta basis with diffuse functions (quadruple zeta for CCSD(T)), on ωB97X-D3(BJ) structures, with a shared spin–orbit shift and, unless the value is vertical, zero-point energy. A member may never have been made. Each ion has the lowest form that any start reached. Other isomers weren't searched for, and may lie lower. The check that follows covers only the members that are marked as within it. On 16 measured thresholds of dissociative ionisation (of halomethanes, three hydrides and three carbonyls), ωB97M-V is off by a mean of 0.25 eV (2.1%), which passes the limit of 3% that was set beforehand, as do its trends."], "members": [{"member": "e⁻ + SnH2(OMe) → SnH2⁺ (as loosely held pieces) + OCH3 + 2 e⁻ (X = H)", "note": "SnH2⁺ has 2 stretched or broken Sn–H bonds (2.47 Å) and 1 new H–H contact at a bonding distance (0.76 Å). Without the long bonds, its pieces are Sn (Hirshfeld charge +0.86) and H2 (Hirshfeld charge +0.14). So this value isn't comparable with an intact ion's.", "ωB97M-V": 9.84, "PBE0-D3(BJ)": 9.84, "r²SCAN-D4": 10.01, "B2GP-PLYP-D3(BJ)": 9.81, "CCSD(T)": 9.95}, {"member": "e⁻ + SnMe2(OMe) → SnMe2⁺ + OCH3 + 2 e⁻ (X = Me)", "ωB97M-V": 9.85, "PBE0-D3(BJ)": 9.73, "r²SCAN-D4": 9.81, "B2GP-PLYP-D3(BJ)": 9.9, "CCSD(T)": 10.06}, {"member": "e⁻ + SnCl2(OMe) → SnCl2⁺ + OCH3 + 2 e⁻ (X = Cl)", "ωB97M-V": 11.2, "PBE0-D3(BJ)": 11.07, "r²SCAN-D4": 11.14, "B2GP-PLYP-D3(BJ)": 11.25, "CCSD(T)": 11.35}], "agreement": {"margin": 0.05, "all methods": {"on_each_member's_sign": {"agree": 3, "disagree": 0}, "on_each_pair's_order": {"agree": 2, "disagree": 1}}, "PBE0-D3(BJ) against ωB97M-V": {"on_each_member's_sign": {"agree": 3, "disagree": 0}, "on_each_pair's_order": {"agree": 2, "disagree": 0, "too_close_to_tell": 1}, "mean_difference": -0.0833, "mean_absolute_difference_as_percent_of_the_mean_size": 0.8, "mean_absolute_difference_in_changes_between_members_as_percent_of_their_mean_size": 9.6}, "r²SCAN-D4 against ωB97M-V": {"on_each_member's_sign": {"agree": 3, "disagree": 0}, "on_each_pair's_order": {"agree": 2, "disagree": 0, "too_close_to_tell": 1}, "mean_difference": 0.0233, "mean_absolute_difference_as_percent_of_the_mean_size": 0.9, "mean_absolute_difference_in_changes_between_members_as_percent_of_their_mean_size": 16.9}, "B2GP-PLYP-D3(BJ) against ωB97M-V": {"on_each_member's_sign": {"agree": 3, "disagree": 0}, "on_each_pair's_order": {"agree": 2, "disagree": 0, "too_close_to_tell": 1}, "mean_difference": 0.0233, "mean_absolute_difference_as_percent_of_the_mean_size": 0.4, "mean_absolute_difference_in_changes_between_members_as_percent_of_their_mean_size": 5.9}, "CCSD(T) against ωB97M-V": {"on_each_member's_sign": {"agree": 3, "disagree": 0}, "on_each_pair's_order": {"agree": 2, "disagree": 0, "too_close_to_tell": 1}, "mean_difference": 0.157, "mean_absolute_difference_as_percent_of_the_mean_size": 1.5, "mean_absolute_difference_in_changes_between_members_as_percent_of_their_mean_size": 7.4}}}, {"quantity": "the threshold at 0 K of dissociative attachment, with the electron on what remains, in eV", "methods_and_checks": ["A threshold is the least energy that an electron has to bring for the parts at rest, with no barrier or resonance calculated, and a negative one means that the step gives out energy. Single points in PySCF, in a triple-zeta basis with diffuse functions (quadruple zeta for CCSD(T)), on ωB97X-D3(BJ) structures, with a shared spin–orbit shift and, unless the value is vertical, zero-point energy. A member may never have been made. Each ion has the lowest form that any start reached. Other isomers weren't searched for, and may lie lower. Thresholds of attachment aren't checked against measurements."], "members": [{"member": "e⁻ + SnH2(OMe) → SnH2⁻ + OCH3 (X = H)", "ωB97M-V": 0.98, "PBE0-D3(BJ)": 0.86, "r²SCAN-D4": 0.85, "B2GP-PLYP-D3(BJ)": 1.08, "CCSD(T)": 1.03}, {"member": "e⁻ + SnMe2(OMe) → SnMe2⁻ + OCH3 (X = Me)", "ωB97M-V": 1.49, "PBE0-D3(BJ)": 1.38, "r²SCAN-D4": 1.37, "B2GP-PLYP-D3(BJ)": 1.53, "CCSD(T)": 1.53}, {"member": "e⁻ + SnCl2(OMe) → SnCl2⁻ + OCH3 (X = Cl)", "ωB97M-V": -0.34, "PBE0-D3(BJ)": -0.39, "r²SCAN-D4": -0.33, "B2GP-PLYP-D3(BJ)": -0.28, "CCSD(T)": -0.23}], "agreement": {"margin": 0.05, "all methods": {"on_each_member's_sign": {"agree": 3, "disagree": 0}, "on_each_pair's_order": {"agree": 3, "disagree": 0}}, "PBE0-D3(BJ) against ωB97M-V": {"on_each_member's_sign": {"agree": 3, "disagree": 0}, "on_each_pair's_order": {"agree": 3, "disagree": 0}, "mean_difference": -0.0933, "mean_absolute_difference_as_percent_of_the_mean_size": 10.0, "mean_absolute_difference_in_changes_between_members_as_percent_of_their_mean_size": 3.8}, "r²SCAN-D4 against ωB97M-V": {"on_each_member's_sign": {"agree": 3, "disagree": 0}, "on_each_pair's_order": {"agree": 3, "disagree": 0}, "mean_difference": -0.08, "mean_absolute_difference_as_percent_of_the_mean_size": 9.3, "mean_absolute_difference_in_changes_between_members_as_percent_of_their_mean_size": 7.7}, "B2GP-PLYP-D3(BJ) against ωB97M-V": {"on_each_member's_sign": {"agree": 3, "disagree": 0}, "on_each_pair's_order": {"agree": 3, "disagree": 0}, "mean_difference": 0.0667, "mean_absolute_difference_as_percent_of_the_mean_size": 7.1, "mean_absolute_difference_in_changes_between_members_as_percent_of_their_mean_size": 3.3}, "CCSD(T) against ωB97M-V": {"on_each_member's_sign": {"agree": 3, "disagree": 0}, "on_each_pair's_order": {"agree": 3, "disagree": 0}, "mean_difference": 0.0667, "mean_absolute_difference_as_percent_of_the_mean_size": 7.1, "mean_absolute_difference_in_changes_between_members_as_percent_of_their_mean_size": 3.8}}}]}